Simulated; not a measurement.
{"material": "amorphous SiO₂/largely crystalline HfO₂ with an oxide layer of 75% Po and 25% Lu", "family": "dipole layers between amorphous silica and largely crystalline hafnia", "design": {"dopant": "Lu", "codopant": "Po", "share": 75}, "added_cations_1e14_per_cm2": {"Lu": 1.81, "Po": 5.44}, "method": "Learned potentials made this structure. NEP89 quenched the two films, and PET-MAD relaxed them, and then, with every mass set to 25 u, melted the middle of the stack at 5000 K, held it at 3200 K for 4.5 ps, cooled it to 1400 K in 9 ps and then to 100 K, and relaxed it. r²SCAN at 500 eV (PAW, Γ point, dipole correction) then relaxed it for up to 12 steps, towards 0.12 eV/Å. Atoms tagged 0 stayed where the potentials put them, and those tagged 2 moved as one body. The undoped stacks' and crystalline oxides' values were calculated beforehand in the DFT code, with the same PAW files. A threshold shift is the vacuum step of a blank, which is the same stack with a layer of HfO₂, less this stack's.", "check_against_measurements": "This method missed its check: for six elements, differences between mean shifts were 0.32 V off, where 0.25 was allowed and predicting no change gives 0.44. That supports a large change's direction, and not its size. The other quantities are unchecked. No measured shift was compared for Lu. No measured shift was compared for Po.", "limits": "There is no silicon channel, gate metal or fixed charge, and the layer was put at the interface by hand. The potentials have no explicit long-range electrostatics. PET-MAD's energies favour large dipoles more than r²SCAN's do, so it probably exaggerates differences between layers. The slab's free faces can set its gap. The melt's height is fixed by an assumed volume for each oxide, which the added thickness mostly repeats.", "note": "This is one small glass. Its step scatters from glass to glass by 0.6 to 1.2 V, depending on the layer, so only the mean of many is a prediction. A state's shares are as the DFT code divides it among the atoms, and another division would give other shares.", "zero_of_the_shifts": "The blank only adds HfO₂ to HfO₂, which should shift nothing, yet its vacuum step lies 0.26 ± 0.05 V from that of the stack with no layer, for an unknown cause. So the zero of these shifts is unsure by about that much, and those from the blank were mostly more negative than the measured ones.", "threshold_shift_of_all_cells_V": {"mean": -0.796, "standard_error": 0.071, "cells": 125, "mean_from_the_stack_with_no_layer": -0.527}, "r2SCAN": {"vacuum_step_hafnia_less_silica_eV": 1.245, "slab_gap_eV": 2.347, "highest_filled_state_shares": {"Si": 0.0, "O": 0.95, "Hf": 0.05, "Po": 0.0, "Lu": 0.0}, "lowest_empty_state_shares": {"Si": 0.03, "O": 0.46, "Hf": 0.01, "Po": 0.49, "Lu": 0.0}, "threshold_shift_V": -1.641, "largest_force_left_eV_per_angstrom": 0.066, "dopants": {"Lu": {"effective_coordination_number": 5.49, "oxygen_bond_angstrom": 2.23, "share_of_its_oxygens_on_Si": 0.42, "share_of_its_oxygens_on_Hf": 0.42}, "Po": {"effective_coordination_number": 3.82, "oxygen_bond_angstrom": 2.109, "share_of_its_oxygens_on_Si": 0.29, "share_of_its_oxygens_on_Hf": 0.62}}, "Si_O_Si_bridges": 40, "oxygens_on_one_Si": 16, "O_O_bonds": 0}, "structure_from_the_learned_potentials": {"cell_angstrom": [10.5, 10.5, 31.0], "elements": "Si O O Si Si Si Si O O Si Si O Si O O O O O O Si O O Si O O O O Si O Si O Si O O O O O O Si O O O Si O Si O Si Si O Si O Si Si O O Si O O O O O O O Si O Si O O O O O O O O O O Hf O O O O O O Hf Hf O Hf Hf Hf Hf O Hf O O Hf Hf Hf O O O O O O Hf Hf O O O O O O O Hf O O Hf O O O O O Hf O Hf O O O O O O O Hf O Hf O Hf Hf O O O Hf O Hf Hf Po O O O Po Lu Po O O Po O O O Po O O O O Po O O O Lu", "tags": "11100111110010101000110110011010100010101011100001110010100110110111010111121121121111111211121121112122112111212211122121112212122112112111221111111111111111111111111", "positions_angstrom": [[1.746, 10.384, 17.597], [4.352, 4.46, 10.841], [1.928, 9.615, 11.019], [3.596, 3.694, 6.873], [5.059, 10.08, 8.693], [9.232, 5.087, 10.936], [7.189, 5.352, 18.666], [1.004, 1.514, 11.167], [2.346, 9.708, 18.965], [2.781, 6.746, 12.208], [6.963, 6.134, 8.46], [6.933, 4.547, 8.751], [0.549, 10.468, 11.169], [4.485, 0.013, 5.483], [5.277, 3.621, 13.331], [4.47, 0.942, 7.997], [6.177, 4.513, 19.65], [0.477, 1.61, 8.14], [4.698, 9.013, 7.545], [1.615, 8.083, 7.332], [3.735, 5.723, 13.012], [9.989, 5.71, 9.625], [4.222, 6.594, 6.826], [10.446, 4.396, 11.726], [8.195, 3.86, 10.804], [10.227, 4.294, 7.482], [6.672, 10.283, 8.86], [3.496, 9.234, 11.29], [2.61, 1.44, 13.247], [5.058, 1.201, 6.48], [7.025, 2.022, 18.151], [3.952, 9.093, 6.082], [10.019, 10.338, 9.943], [4.401, 7.62, 5.545], [2.312, 8.982, 6.123], [0.42, 6.954, 7.26], [6.434, 5.479, 17.184], [8.428, 6.353, 7.758], [4.406, 3.167, 9.885], [5.656, 6.439, 7.568], [3.957, 9.697, 12.793], [4.059, 3.789, 8.421], [2.437, 1.986, 11.766], [3.515, 1.968, 10.548], [7.273, 3.271, 9.633], [4.502, 2.638, 6.029], [7.608, 0.792, 7.961], [0.862, 3.185, 7.957], [8.03, 2.126, 8.832], [7.084, 6.896, 11.456], [3.704, 7.646, 11.219], [1.36, 4.462, 10.892], [9.959, 5.845, 7.999], [2.048, 3.235, 6.857], [5.663, 6.884, 14.942], [10.395, 0.1, 8.394], [6.891, 7.003, 9.839], [1.39, 3.783, 9.384], [3.802, 5.15, 6.225], [4.438, 9.843, 10.141], [8.622, 6.347, 11.718], [8.996, 0.065, 7.532], [2.182, 3.588, 12.01], [4.901, 4.82, 12.333], [0.916, 9.347, 8.133], [9.135, 0.262, 13.497], [5.901, 2.566, 10.089], [8.75, 9.524, 14.458], [6.688, 1.162, 6.645], [1.846, 5.978, 11.111], [2.917, 7.122, 7.741], [9.626, 4.254, 14.62], [2.175, 6.997, 18.452], [10.383, 5.545, 20.574], [6.995, 6.813, 19.431], [6.756, 0.307, 25.517], [6.992, 8.298, 14.351], [9.287, 8.079, 18.305], [8.686, 6.084, 23.877], [4.674, 8.366, 19.763], [9.8, 1.528, 14.227], [9.95, 4.043, 23.136], [3.251, 2.987, 18.966], [2.712, 1.281, 20.027], [8.32, 8.425, 19.93], [4.609, 0.735, 19.179], [9.319, 8.654, 16.468], [5.307, 6.72, 20.864], [0.243, 2.41, 22.25], [5.284, 5.884, 24.387], [0.746, 2.342, 16.063], [5.594, 2.358, 22.634], [6.638, 8.484, 21.437], [3.597, 9.475, 24.345], [10.419, 4.05, 19.352], [10.362, 6.005, 22.509], [7.623, 7.662, 23.171], [1.327, 0.768, 21.412], [7.787, 0.755, 12.682], [3.289, 8.183, 15.799], [6.669, 4.885, 25.361], [3.849, 5.585, 16.549], [0.389, 7.585, 23.641], [5.516, 9.926, 24.327], [2.587, 8.009, 20.074], [9.069, 7.625, 21.674], [7.43, 2.75, 23.427], [6.22, 6.158, 22.573], [5.898, 10.042, 14.633], [3.692, 7.68, 22.029], [2.008, 2.547, 23.262], [8.674, 4.805, 18.52], [2.761, 0.619, 23.09], [6.082, 7.954, 24.497], [1.5, 5.28, 14.792], [5.599, 10.127, 20.64], [4.155, 2.631, 21.208], [6.402, 0.339, 22.71], [4.642, 4.171, 23.364], [8.466, 7.123, 15.143], [3.53, 6.615, 24.889], [2.948, 4.25, 22.005], [1.473, 3.342, 20.769], [1.866, 6.005, 16.801], [8.565, 9.341, 23.788], [9.909, 0.875, 23.232], [9.163, 10.184, 20.648], [8.921, 2.471, 25.466], [1.009, 8.306, 21.132], [1.857, 5.71, 22.855], [4.477, 1.361, 23.913], [8.366, 1.35, 19.67], [7.093, 10.005, 19.116], [8.199, 1.0, 24.348], [0.29, 7.164, 16.011], [10.292, 9.38, 22.425], [8.323, 4.126, 24.562], [9.38, 2.712, 20.717], [3.786, 0.005, 21.48], [2.846, 0.459, 16.493], [2.48, 7.742, 23.645], [1.475, 9.674, 23.393], [5.267, 2.741, 19.151], [2.629, 2.573, 17.084], [5.917, 1.215, 13.417], [6.552, 1.744, 20.679], [9.625, 2.282, 18.307], [10.251, 10.091, 12.505], [5.132, 7.192, 16.854], [5.073, 4.01, 15.527], [2.558, 9.433, 14.434], [6.201, 5.714, 12.07], [1.241, 4.36, 17.732], [6.422, 0.323, 16.98], [3.084, 3.315, 15.284], [4.776, 2.716, 17.132], [7.057, 8.708, 16.533], [9.225, 2.401, 16.236], [8.496, 0.326, 16.738], [6.485, 2.055, 15.175], [3.735, 5.526, 20.66], [1.466, 1.319, 18.375], [10.178, 6.162, 14.254], [6.915, 8.206, 12.344], [0.565, 9.705, 16.758], [1.946, 7.705, 13.231], [1.262, 3.202, 14.183]]}, "structure_after_r2SCAN": {"cell_angstrom": [10.5, 10.5, 31.0], "elements": "Si O O Si Si Si Si O O Si Si O Si O O O O O O Si O O Si O O O O Si O Si O Si O O O O O O Si O O O Si O Si O Si Si O Si O Si Si O O Si O O O O O O O Si O Si O O O O O O O O O O Hf O O O O O O Hf Hf O Hf Hf Hf Hf O Hf O O Hf Hf Hf O O O O O O Hf Hf O O O O O O O Hf O O Hf O O O O O Hf O Hf O O O O O O O Hf O Hf O Hf Hf O O O Hf O Hf Hf Po O O O Po Lu Po O O Po O O O Po O O O O Po O O O Lu", "tags": "11100111110010101000110110011010100010101011100001110010100110110111010111121121121111111211121121112122112111212211122121112212122112112111221111111111111111111111111", "positions_angstrom": [[1.834, 10.38, 17.5], [4.356, 4.513, 10.806], [1.947, 9.699, 10.989], [3.596, 3.694, 6.873], [5.059, 10.08, 8.693], [9.224, 5.093, 10.941], [7.239, 5.385, 18.588], [0.976, 1.578, 11.09], [2.414, 9.696, 18.865], [2.726, 6.8, 12.187], [6.963, 6.134, 8.46], [6.933, 4.547, 8.751], [0.556, 10.521, 11.154], [4.485, 0.013, 5.483], [5.266, 3.687, 13.271], [4.47, 0.942, 7.997], [6.225, 4.545, 19.565], [0.477, 1.61, 8.14], [4.698, 9.013, 7.545], [1.615, 8.083, 7.332], [3.695, 5.782, 12.975], [9.982, 5.704, 9.623], [4.222, 6.594, 6.826], [10.445, 4.413, 11.729], [8.195, 3.862, 10.807], [10.227, 4.294, 7.482], [6.672, 10.283, 8.86], [3.496, 9.28, 11.305], [2.523, 1.447, 13.198], [5.058, 1.201, 6.48], [7.081, 2.053, 18.144], [3.952, 9.093, 6.082], [10.016, 10.341, 9.939], [4.401, 7.62, 5.545], [2.312, 8.982, 6.123], [0.42, 6.954, 7.26], [6.468, 5.531, 17.113], [8.428, 6.353, 7.758], [4.408, 3.194, 9.894], [5.656, 6.439, 7.568], [3.928, 9.716, 12.816], [4.059, 3.789, 8.421], [2.403, 2.022, 11.73], [3.511, 1.995, 10.541], [7.272, 3.271, 9.636], [4.502, 2.638, 6.029], [7.608, 0.792, 7.961], [0.862, 3.185, 7.957], [8.03, 2.126, 8.832], [7.094, 6.95, 11.445], [3.661, 7.689, 11.198], [1.35, 4.493, 10.878], [9.959, 5.845, 7.999], [2.048, 3.235, 6.857], [5.688, 6.956, 14.879], [10.395, 0.1, 8.394], [6.905, 7.02, 9.824], [1.39, 3.783, 9.384], [3.802, 5.15, 6.225], [4.454, 9.861, 10.147], [8.612, 6.351, 11.718], [8.996, 0.065, 7.532], [2.191, 3.626, 11.978], [4.875, 4.897, 12.305], [0.916, 9.347, 8.133], [9.17, 0.346, 13.479], [5.899, 2.581, 10.103], [8.769, 9.611, 14.438], [6.688, 1.162, 6.645], [1.813, 6.015, 11.074], [2.917, 7.122, 7.741], [9.582, 4.31, 14.724], [2.251, 7.007, 18.387], [10.375, 5.6, 20.516], [7.068, 6.842, 19.357], [6.783, 0.32, 25.464], [7.003, 8.385, 14.331], [9.346, 8.178, 18.268], [8.712, 6.097, 23.823], [4.72, 8.367, 19.694], [9.829, 1.604, 14.215], [9.977, 4.056, 23.082], [3.28, 2.988, 18.937], [2.752, 1.257, 19.964], [8.367, 8.446, 19.903], [4.691, 0.744, 19.111], [9.351, 8.706, 16.426], [5.342, 6.724, 20.811], [0.269, 2.433, 22.22], [5.31, 5.897, 24.333], [0.77, 2.362, 16.064], [5.613, 2.397, 22.607], [6.682, 8.501, 21.373], [3.623, 9.488, 24.291], [10.462, 4.086, 19.346], [10.382, 6.015, 22.477], [7.649, 7.675, 23.117], [1.376, 0.818, 21.352], [7.837, 0.827, 12.637], [3.332, 8.206, 15.702], [6.695, 4.898, 25.307], [3.88, 5.618, 16.486], [0.415, 7.598, 23.587], [5.543, 9.939, 24.273], [2.628, 8.024, 20.027], [9.112, 7.65, 21.63], [7.456, 2.763, 23.374], [6.246, 6.172, 22.508], [5.934, 10.132, 14.59], [3.732, 7.68, 21.962], [2.034, 2.56, 23.208], [8.712, 4.805, 18.406], [2.787, 0.632, 23.036], [6.108, 7.967, 24.443], [1.498, 5.296, 14.749], [5.624, 10.134, 20.63], [4.153, 2.594, 21.177], [6.428, 0.352, 22.656], [4.668, 4.184, 23.31], [8.481, 7.201, 15.109], [3.556, 6.628, 24.835], [2.97, 4.259, 21.972], [1.475, 3.402, 20.724], [1.893, 6.019, 16.755], [8.591, 9.354, 23.734], [9.935, 0.888, 23.178], [9.17, 10.222, 20.618], [8.947, 2.484, 25.413], [1.05, 8.367, 21.06], [1.883, 5.723, 22.801], [4.503, 1.374, 23.86], [8.404, 1.404, 19.686], [7.113, 10.026, 19.059], [8.225, 1.012, 24.294], [0.303, 7.179, 16.001], [10.313, 9.398, 22.408], [8.349, 4.139, 24.508], [9.383, 2.781, 20.704], [3.794, -0.034, 21.404], [2.929, 0.45, 16.386], [2.506, 7.756, 23.591], [1.501, 9.687, 23.339], [5.295, 2.773, 19.128], [2.66, 2.621, 17.053], [6.006, 1.29, 13.419], [6.573, 1.783, 20.655], [9.698, 2.279, 18.311], [10.299, 10.155, 12.51], [5.158, 7.198, 16.79], [5.123, 4.031, 15.483], [2.518, 9.47, 14.439], [6.169, 5.803, 12.052], [1.298, 4.375, 17.697], [6.485, 0.319, 17.08], [3.12, 3.316, 15.232], [4.826, 2.756, 17.104], [7.065, 8.75, 16.519], [9.26, 2.425, 16.283], [8.554, 0.358, 16.753], [6.587, 2.187, 15.097], [3.798, 5.502, 20.621], [1.542, 1.301, 18.282], [10.169, 6.167, 14.268], [6.962, 8.275, 12.311], [0.662, 9.72, 16.614], [1.877, 7.754, 13.189], [1.248, 3.204, 14.182]]}, "run_times": ["melt and quench of 2 cells with the learned potential PET-MAD, 64 runs (167 atoms): 2,198 to 5,566 s each on 4 vCPUs (AMD EPYC, Intel Xeon).", "r²SCAN relaxation, 126 runs (167 atoms): 464 to 2,508 s each on 16 vCPUs (AMD EPYC, Intel Xeon).", "HSE06 single point, 4 runs (167 atoms): 649 to 1,400 s each on 16 vCPUs (AMD EPYC, Intel Xeon)."]}